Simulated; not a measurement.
{"formula": "CsOsHBr6", "space_group": "P-1", "property": "refractive index and optical absorption", "method": {"name": "r²SCAN+rVV10 by independent particles, moved to HSE06's gap, without excitons, local fields, phonons or spin–orbit coupling", "program": "dft", "known_error": "We have no test on magnets, and in our tests on 54 other crystals with direct gaps over 1.2 eV, it missed the refractive index measured below the gap by 3% on average."}, "notes": ["Spin–orbit coupling, which is left out, may change the gap and this spectrum.", "The onsets share the error of HSE06's gap. In our one test on a magnet of a 4d or 5d metal HSE06's gap was about 2 eV wider than the measured one, and in 44 magnetic insulators of 3d metals it missed by 0.7 eV on average.", "The remaining notes are on the crystal's structure and ground state.", "Without a U, the gap in r²SCAN+rVV10 of a compound with moments on an open d shell can be several times too narrow.", "The magnetic orders were compared without spin–orbit coupling, which is strong on Os, and can change which is lowest.", "r²SCAN+rVV10 can choose the wrong magnetic order, or give one to a crystal that really has none."], "caution": "Some of these results are doubtful; see the notes after them.", "values": {"refractive_index_at_long_wavelengths": 2.23, "electronic_permittivity": 4.96, "refractive_index_at_589_nm": 2.41, "refractive_index_at_589_nm_by_polarisation": {"at 36° from b": 2.11, "at 26° from a": 2.35, "at 10° from c": 2.76}, "birefringence_at_long_wavelengths": 0.3, "birefringence_at_589_nm": 0.65, "abbe_number": null, "onset_of_direct_absorption_at_1_per_μm_eV": 1.43, "onset_above_band_gap_eV": 0.06, "onset_of_direct_absorption_at_10_per_μm_eV": 1.65, "direct_absorption_at_589_nm_per_μm": 5.3, "efficiency_of_an_ideal_solar_cell_0.5_μm_thick_by_direct_absorption_percent": 30.1}, "structure": {"cell": {"a": 6.383, "b": 6.42, "c": 6.615, "alpha": 78.48, "beta": 78.21, "gamma": 95.34}, "sites": [["Cs", "1a", 0, 0, 0], ["Os", "1h", 0.5, 0.5, 0.5], ["H", "1g", 0, 0.5, 0.5], ["Br", "2i", 0.1622, 0.3141, 0.4386], ["Br", "2i", 0.2903, 0.5648, 0.8334], ["Br", "2i", 0.4306, 0.8464, 0.2966]], "relaxed_in": "r²SCAN+rVV10", "starting_structure": "a calculated one from the Alexandria database"}, "ground_state": {"method": "r²SCAN+rVV10", "program": "dft", "energy_above_hull_meV_per_atom": 36, "magnetic_order": "antiferromagnetic"}, "notes_on_the_results": {"notes": ["Every transition is moved up by 0.95 eV, which makes the least direct gap 1.43 eV, as in HSE06. The band gap in HSE06 is 1.37 eV, and without phonons nothing is absorbed between the two.", "The transition across r²SCAN+rVV10's least direct gap is weak: its Kane energy 2|p|²/m is 0.01 eV, as a mean over polarisations. No transition at that point up to 3.0 eV higher has a mean Kane energy of 1 eV.", "The polarisations' onsets lie close together: their spread, from where one reaches 1 per μm to where all do, is 0.02 eV.", "Up to 8 eV, the mean ε₂, smoothed by 0.1 eV, has peaks of 2.0 at 1.7 eV, 3.3 at 3.1 eV, 3.0 at 5.2 eV and 5.3 at 7.2 eV.", "Light of 589 nm lies above the direct gap, so the index there is the real part of a complex one, which we haven't tested and which can change fast with the wavelength. The mean index rises by 0.2227 from 656 to 486 nm, for an Abbe number of 6.3, which doesn't count, since the crystal absorbs at or near those wavelengths.", "Sunlight (AM1.5G) offers 34.0 mA/cm² above the band gap of 1.37 eV, of which a film 500 nm thick on a mirror, with no reflection at its front, absorbs 30.5 by direct transitions. With only the radiative loss of a perfect absorber with that gap, a film's efficiency would be 30.1%. That is as uncertain as the absorption near the edge.", "The shift exceeds the gap that it corrects, so the strength of the absorption near the edge is uncertain. Where that absorption is strong, the index is uncertain too, even at long wavelengths. In a magnet one shift for all transitions is crude, and those within an ion's own shell, which colour many such crystals, are missing. If p, d or f levels of Os form a band edge, spin–orbit coupling mixes them, which can brighten a weak or forbidden transition, though not one that parity forbids.", "The remaining notes are on the crystal's structure and ground state.", "By the formula's charges, its Os has four 5d electrons, and in an octahedron spin–orbit coupling usually leaves such an ion with no moment (J = 0). So the real crystal may well have no moments on Os, and no order of them. In our tests K₂OsBr₆ and Ba₂YIrO₆ kept their moments even with the coupling, though both are really non-magnetic (Warzanowski et al., doi:10.1103/PhysRevB.108.125120, 2023; and Hammerath et al., arXiv:1707.06027, 2017)."]}, "run_times": {"this_property": ["HSE06 single point with band energies (18 atoms, 18 k-points, bands at 8 k-points, spin-polarised): 58 s on 32 vCPUs (Intel Xeon).", "r²SCAN+rVV10 single point with independent-particle optics (18 atoms, 84 k-points, 169 bands, k·p interpolation between the k-points, spin-polarised): 2.1 min on 16 vCPUs (Intel Xeon).", "r²SCAN+rVV10 single point with independent-particle optics (18 atoms, 84 k-points, 1 k-point for the optics, 34 empty bands, spin-polarised): 73 s on 16 vCPUs (Intel Xeon).", "Together these used 83 vCPU-minutes."]}}